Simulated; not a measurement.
{"formula": "NbMnRuGa", "space_group": "F-43m", "property": "magnetic ground state among collinear orders", "method": {"name": "r²SCAN", "program": "dft", "known_error": "On metals of V to Ni other than oxides and halides in our tests, it told rightly whether a magnet has a net moment or is an antiferromagnet in 82 of 96, made strong magnets' net moments 14% too large on average, and gave moments to 13 of 22 that have no magnetic order. Its competing phases and elements may have used any of our builds. Put on one zero, their energies agreed within 0.13 meV per atom in nine of ten, but about one magnetic run in fifty ended in another state."}, "notes": ["The moments are spins alone, and a site's is that within a sphere whose radius is about 0.4 of its atom's shortest bond.", "Plain r²SCAN's moments in the antiferromagnetic metals that we tested were about right where the measured ones are large, but 1 to 2 μB too high where those are about 2 μB or less. Plain r²SCAN also gives moments, small or large, to many metals that have no magnetic order."], "caution": "Some of these results are doubtful; see the notes after them.", "values": {"magnetic_order": "antiferromagnetic", "kind_of_order_is_decided_in_this_method": true, "net_moment_μB_per_formula_unit": 0.0, "site_moments_μB": {"Mn": [3.61, -3.61]}, "list_of_orders": [{"order": "spins opposed in 2/3 of the Mn–Mn pairs at 4.38 Å and none at 6.20 Å", "energy_meV_per_magnetic_atom": -257}, {"order": "the ground state's order (spins opposed in 2/3 of the Mn–Mn pairs at 4.38 Å and 1/3 at 6.20 Å)", "energy_meV_per_magnetic_atom": -255}, {"order": "spins opposed in half of the Mn–Mn pairs at 4.38 Å and all at 6.20 Å", "energy_meV_per_magnetic_atom": -212}, {"order": "parallel spins", "energy_meV_per_magnetic_atom": 0}]}, "structure": {"cell": {"a": 6.188}, "sites": [["Nb", "4a", 0, 0, 0], ["Mn", "4c", 0.25, 0.25, 0.25], ["Ru", "4d", 0.75, 0.75, 0.75], ["Ga", "4b", 0.5, 0.5, 0.5]], "relaxed_in": "r²SCAN", "starting_structure": "a calculated one from the Open Quantum Materials Database"}, "ground_state": {"method": "r²SCAN", "program": "dft", "energy_above_hull_meV_per_atom": 81}, "notes_on_the_results": {"notes": ["By their coarse meshes of k-points, the list's energies can be several meV off.", "Spins are opposed in 2/3 of the Mn–Mn pairs at 4.38 Å and in 1/3 at 6.19 Å.", "This is the lowest state found from five collinear starts. The list's distances and energies, per Mn, are from rougher runs with fewer k-points, on the structure relaxed from parallel spins. With the two compared states relaxed and with the full k-points, this state lies 267 meV per Mn below parallel spins. The order that is lowest in the list ends 4.7 meV per Mn above this one.", "In its magnetic order, a distortion strains the crystal by up to 2.5%, which is averaged out in the structure that is given."]}}